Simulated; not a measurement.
{"formula": "NiAuSn2", "space_group": "Pmmn", "property": "Bader charges", "method": {"name": "r²SCAN, with Bader's analysis of the density", "program": "our DFT code", "known_error": "In our tests on over 100 crystals, our DFT code's and VASP's mean charges of an element differed by 0.01 e in the median, and by about 0.3 e at most, in perchlorates, where our DFT code's match a calculation with all the electrons."}, "notes": ["Sites are numbered by element in the order of the structure's list, and are given only where an element's atoms differ by 0.05 e or more.", "A Bader charge is not an oxidation state: in a salt it's usually smaller, and in an alloy it also counts how the atoms share the space.", "Our own script averages the atoms' charges, and gives any maximum of the density on a bond between two like atoms of a non-metal or metalloid to those atoms.", "Electrons between the atoms, as in an electride, count as an atom's unless the density has a maximum there.", "The values leave out spin–orbit coupling."], "values": {"mean_charges_e": {"Ni": -0.36, "Au": -0.71, "Sn": 0.53}, "charges_of_unlike_sites_e": {"Sn1": 0.42, "Sn2": 0.64}, "mean_basin_volumes_Å3": {"Ni": 13.8, "Au": 25.0, "Sn": 20.7}}, "structure": {"origin_choice": 2, "cell": {"a": 3.981, "b": 4.488, "c": 8.971}, "sites": [["Ni", "2a", 0.25, 0.25, 0.1667], ["Au", "2b", 0.25, 0.75, 0.3355], ["Sn", "2b", 0.25, 0.75, 0.0227], ["Sn", "2b", 0.25, 0.75, 0.6403]], "relaxed_in": "r²SCAN", "starting_structure": "a calculated one from the Alexandria database"}, "ground_state": {"method": "r²SCAN", "program": "our DFT code", "energy_above_hull_meV_per_atom": 76, "magnetic_order": "none"}, "notes_on_the_results": {"notes": ["The remaining notes are on the crystal's structure and ground state.", "The crystal lies 76 meV per atom above another structure of this formula, one from the Materials Project in space group P-3m1."]}, "run_times": {"this_property": ["Our DFT code, r²SCAN single point with Bader charges (8 atoms, 540 k-points): 65 s on 4 vCPUs (Intel Xeon)."]}}